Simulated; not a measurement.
{"formula": "SrIr6SiAs3", "space_group": "P-6m2", "property": "electric field gradients and quadrupole couplings", "method": {"name": "r²SCAN", "program": "dft", "known_error": "These runs use's own PAW data, which differ from the ground state's."}, "notes": ["The gradients are for atoms at rest. Vzz is the tensor's principal value of largest size. A coupling is the size of eQVzz/h, for the isotope's tabulated quadrupole moment Q (Stone, IAEA, INDC(NDS)-0833, 2021). A site's number counts its element's sites in the structure's order.", "Spin–orbit coupling is left out, which can move the gradients at and beside Ir. In our tests it moved some heavy elements' by next to nothing, and Bi's in Bi₂Se₃ by over half."], "caution": "Some of these results are doubtful; see the notes after them.", "structure": {"cell": {"a": 7.18, "c": 3.88}, "sites": [["Sr", "1a", 0, 0, 0], ["Ir", "3j", 0.5303, 0.4697, 0], ["Ir", "3k", 0.2048, 0.7952, 0.5], ["Si", "1c", "1/3", "2/3", 0], ["As", "3k", 0.8101, 0.1899, 0.5]], "relaxed_in": "r²SCAN", "starting_structure": "a calculated one from the Open Quantum Materials Database"}, "values": {"sites": {"Sr": {"Vzz_1e21_V_per_m2": -1.66, "asymmetry": 0.0, "isotope": "87Sr", "quadrupole_coupling_size_MHz": 12.3, "highest_NQR_line_MHz": 2.04}, "Ir1": {"Vzz_1e21_V_per_m2": -8.12, "asymmetry": 0.79, "Vzz_axis": "at right angles to c (towards a neighbouring Si)", "isotope": "191Ir", "quadrupole_coupling_size_MHz": 160, "highest_NQR_line_MHz": 88.0}, "Ir2": {"Vzz_1e21_V_per_m2": -7.3, "asymmetry": 0.7, "Vzz_axis": "at right angles to c", "isotope": "191Ir", "quadrupole_coupling_size_MHz": 144, "highest_NQR_line_MHz": 77.7}, "Si": {"Vzz_1e21_V_per_m2": 0.21, "asymmetry": 0.0}, "As": {"Vzz_1e21_V_per_m2": -3.5, "asymmetry": 0.25, "isotope": "75As", "quadrupole_coupling_size_MHz": 26.3, "highest_NQR_line_MHz": 13.3}}}, "ground_state": {"method": "r²SCAN", "program": "dft", "energy_above_hull_meV_per_atom": 64, "magnetic_order": "none"}, "notes_on_the_results": {"notes": ["By Löwdin's projections in the DFT code, Ir1's d orbitals hold 8.09 electrons, and dxy + dx²−y² − (dxz + dyz)/2 − dz² is −0.01, with z along the axis of Vzz; Ir2's d orbitals hold 8.11 electrons, and dxy + dx²−y² − (dxz + dyz)/2 − dz² is +0.07, with z along the axis of Vzz. These counts move charge from anions to cations, so they compare only between sites with like neighbours, and to about 0.03 electron. A positive imbalance makes Vzz more positive, but uneven p orbitals, which aren't counted, often outweigh it.", "The gradient at Ir1 and Ir2 is less sure than the known error says.", "At Sr, Si and As, a coarser mesh of k-points may change the gradient by up to a quarter, or by 0.04 × 10²¹ V/m² where it is small."]}, "run_times": {"this_property": ["r²SCAN single point with electric field gradients (11 atoms, 1,296 k-points): 49 s on 4 vCPUs (Intel Xeon).", "r²SCAN single point with electric field gradients on a coarser k-mesh as a check (11 atoms, 637 k-points): 37 s on 4 vCPUs (Intel Xeon).", "r²SCAN single point (11 atoms, 637 k-points): 47 s on 4 vCPUs (AMD EPYC).", "Together these used 8.9 vCPU-minutes."]}}